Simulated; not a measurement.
{"formula": "MgNiF6", "space_group": "R-3", "property": "phonon spectrum", "method": {"name": "harmonic phonons by finite displacements in r²SCAN+U", "program": "The DFT code for the forces and phonopy 4.13 for the interpolation, with our own scripts for the force constants and sums", "known_error": "In our tests of r²SCAN on insulators without moments, the highest optical frequency at Γ, without any longitudinal shift, was typically 1.3% from the measured one (91 crystals) and the entropy at 298 K 1.2% (62), with nine in ten within about 6 and 4%, but one soft polar mode was 30% too low."}, "notes": ["The force constants are from frozen waves at 8 distinct wavevectors, on a superlattice that is at least 14 Å across.", "The LO–TO splitting is from Born charges and ε∞ found by perturbation theory with r²SCAN+U.", "The optical frequencies at Γ are without the shift of the longitudinal modes.", "The sums over the modes are given whether or not the crystal survives to each temperature, and leave out anharmonicity and thermal expansion.", "An instability between the calculated wavevectors could be missed, as could a weak one to a uniform strain.", "The Debye temperature is that of a Debye spectrum with the same mean frequency, and can lie far from the usual one, which rests on the sound waves.", "The dispersion's lines are in the reciprocal axes of the conventional cell, and run from Γ up to the wave that doubles the primitive cell. A point with * is interpolated, which is least sure for the lowest branches, and can make a real mode imaginary. At ζ = 0 the longitudinal modes have their shift for that direction.", "Wavevectors q are in the reciprocal axes of the conventional cell.", "The remaining notes are on the crystal's structure and ground state.", "In a compound of low-spin Fe, Co or Ni without moments, the gap in r²SCAN+U can be too wide as well as too narrow."], "structure": {"cell": {"a": 4.831, "c": 13.021}, "sites": [["Mg", "3a", 0, 0, 0], ["Ni", "3b", 0, 0, 0.5], ["F", "18f", 0.0193, 0.3086, 0.5789]], "relaxed_in": "r²SCAN+U (U = 2.4 eV on Ni)", "starting_structure": "a calculated one from the Materials Project"}, "values": {"has_imaginary_modes": false, "highest_frequency_cm-1": 715, "optical_frequencies_at_gamma_cm-1": [151, 151, 212, 230, 230, 242, 301, 301, 318, 329, 331, 331, 394, 414, 414, 554, 554, 619, 643, 643, 646], "highest_longitudinal_frequency_at_gamma_cm-1": 715, "frequencies_at_zone_boundary_cm-1": {"q = (0, 1/2, 1)": [89, 95, 128, 139, 145, 188, 230, 248, 250, 284, 292, 297, 317, 335, 337, 394, 415, 418, 554, 585, 609, 647, 655, 670], "q = (1/2, 0, 1/2)": [117, 122, 124, 132, 134, 163, 250, 251, 267, 276, 296, 301, 344, 350, 361, 368, 392, 401, 570, 573, 631, 633, 642, 703], "q = (0, 0, 3/2)": [119, 119, 123, 123, 160, 170, 256, 256, 265, 265, 285, 307, 353, 361, 361, 373, 373, 398, 573, 573, 630, 636, 636, 714]}, "dispersion_cm-1": {"(ζ, 0, 0)": {"ζ = 0": [0, 0, 0, 151, 151, 212, 230, 236, 243, 301, 318, 329, 330, 331, 331, 394, 414, 441, 554, 554, 619, 643, 646, 711], "ζ = 3/8*": [87, 100, 129, 130, 138, 175, 247, 249, 267, 276, 293, 306, 338, 341, 361, 375, 398, 410, 563, 569, 625, 639, 647, 699], "ζ = 3/4": [83, 120, 127, 129, 154, 169, 242, 257, 261, 281, 286, 316, 325, 354, 363, 374, 380, 413, 564, 573, 623, 639, 654, 696], "ζ = 9/8*": [83, 99, 132, 139, 143, 176, 240, 246, 270, 287, 291, 308, 338, 343, 363, 371, 399, 408, 563, 571, 625, 641, 644, 706], "ζ = 3/2": [89, 95, 128, 139, 145, 188, 230, 248, 250, 284, 292, 297, 317, 335, 337, 394, 415, 418, 554, 585, 609, 647, 655, 670]}, "(ζ, ζ, 0)": {"ζ = 0": [0, 0, 0, 151, 151, 212, 230, 236, 243, 301, 318, 329, 330, 331, 331, 394, 414, 441, 554, 554, 619, 643, 646, 711], "ζ = 1/6*": [62, 92, 102, 133, 143, 186, 237, 250, 259, 279, 310, 312, 328, 338, 361, 379, 402, 416, 561, 564, 624, 639, 649, 702], "ζ = 1/4": [85, 122, 123, 134, 143, 166, 239, 252, 267, 275, 300, 306, 325, 346, 361, 380, 389, 411, 566, 571, 624, 635, 655, 694], "ζ = 1/3*": [104, 116, 123, 143, 146, 160, 236, 248, 270, 278, 294, 303, 325, 337, 357, 375, 403, 413, 568, 572, 619, 638, 661, 683], "ζ = 1/2": [89, 95, 128, 139, 145, 188, 230, 248, 250, 284, 292, 297, 317, 335, 337, 394, 415, 418, 554, 585, 609, 647, 655, 670]}, "(0, 0, ζ)": {"ζ = 0": [0, 0, 0, 151, 151, 212, 230, 230, 266, 301, 301, 318, 331, 331, 341, 414, 414, 437, 554, 554, 619, 643, 643, 715], "ζ = 3/8*": [36, 36, 57, 149, 149, 203, 232, 232, 275, 299, 299, 316, 333, 333, 341, 411, 411, 431, 555, 555, 621, 643, 643, 714], "ζ = 3/4*": [71, 71, 108, 143, 143, 187, 237, 237, 288, 292, 292, 311, 340, 340, 344, 400, 400, 417, 561, 561, 626, 641, 641, 713], "ζ = 9/8*": [101, 101, 134, 134, 145, 175, 246, 246, 278, 278, 289, 307, 349, 351, 351, 385, 385, 404, 569, 569, 629, 638, 638, 713], "ζ = 3/2": [119, 119, 123, 123, 160, 170, 256, 256, 265, 265, 285, 307, 353, 361, 361, 373, 373, 398, 573, 573, 630, 636, 636, 714]}}, "density_of_states": {"bin_width_cm-1": 40, "percent_of_modes": [0, 2, 7, 13, 4, 3, 13, 10, 11, 7, 6, 0, 0, 2, 7, 6, 8, 3]}, "mean_frequency_cm-1": 348, "mean_frequency_by_element_cm-1": {"Mg": 313, "Ni": 404, "F": 345}, "debye_temperature_of_the_mean_frequency_K": 668, "widest_gap_cm-1": 113, "branch_groups": [{"branches": 6, "range_cm-1": [0, 212], "kinetic_energy_percent": {"F": 77, "Ni": 17}}, {"branches": 12, "range_cm-1": [230, 441], "kinetic_energy_percent": {"F": 73, "Mg": 21}}, {"branches": 2, "range_cm-1": [554, 585], "kinetic_energy_percent": {"F": 97}}, {"branches": 4, "range_cm-1": [609, 715], "kinetic_energy_percent": {"F": 67, "Ni": 31}}], "zero_point_energy_meV_per_atom": 64.8, "vibrational_free_energy_meV_per_atom": {"50 K": 65, "100 K": 63, "200 K": 55, "298 K": 38, "600 K": -48, "1000 K": -218}, "vibrational_entropy_J_per_K_mol_atoms": {"50 K": 1.0, "100 K": 4.4, "200 K": 12.3, "298 K": 19.3, "600 K": 34.4, "1000 K": 46.6}, "isochoric_heat_capacity_J_per_K_mol_atoms": {"50 K": 2.6, "100 K": 7.7, "200 K": 15.4, "298 K": 19.3, "600 K": 23.2, "1000 K": 24.3}, "isochoric_specific_heat_at_298_K_J_per_g_K": 0.786, "mean_on_site_force_constant_N_per_m": {"Mg": 157, "Ni": 761, "F": 170}, "rms_displacement_along_one_axis_at_298_K_Å": {"Mg": 0.087, "Ni": 0.073, "F": 0.103}, "rms_displacement_along_one_axis_at_0_K_Å": {"Mg": 0.052, "Ni": 0.036, "F": 0.061}, "rms_displacement_by_axis_at_298_K_Å": {"Mg": {"c": 0.085, "perpendicular to c": 0.088}, "Ni": {"c": 0.069, "perpendicular to c": 0.074}, "F": {"c": 0.105, "perpendicular to c": 0.102}}}, "ground_state": {"method": "r²SCAN+U", "program": "dft", "energy_above_hull_meV_per_atom": 0, "magnetic_order": "none"}, "notes_on_the_results": {"notes": ["The zone's boundary is listed only where a wave doubles the cell. The softest mode there has 55% of its kinetic energy on F, 33% on Ni and 12% on Mg, and moves the atoms mostly perpendicular to c."]}, "run_times": {"this_property": ["r²SCAN+U single point, 11 runs (8 atoms, 288 k-points): 15 to 23 s each on 4 vCPUs (AMD EPYC), summing to 3.3 min.", "r²SCAN+U single point, 80 runs: from 10 s (16 atoms, 144 k-points) to 41 s (32 atoms, 72 k-points) on 16 vCPUs, summing to 24 min.", "r²SCAN+U DFPT permittivity and Born charges with their ground state (8 atoms, 196 k-points, further k-points of its own for the field's response): 13 s on 16 vCPUs (AMD EPYC).", "phonopy, phonon spectrum and thermal properties from given force constants (8 atoms): 3 s on 4 vCPUs (AMD EPYC).", "phonopy, phonon density of states from given force constants (8 atoms): 3 s on 4 vCPUs (AMD EPYC).", "phonopy, phonon dispersion from given force constants (8 atoms): 2 s on 4 vCPUs (AMD EPYC).", "Together these used 6.8 vCPU-hours."]}}